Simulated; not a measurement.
{"formula": "ScPd6Pb", "space_group": "P4/mmm", "property": "plasma frequency and Fermi velocity", "method": {"name": "r²SCAN", "program": "The DFT code and BoltzTraP2 26.3.1", "known_error": "In our tests on 28 metals, its plasma frequencies missed the measured ones by 13% in the median and were mostly too high, most of all in the magnets Fe and FeSn, at 1.7 and 2.6 times the measured."}, "notes": ["BoltzTraP2 interpolated the bands from 369 irreducible k-points. The sums over the Fermi surface are at 300 K, without spin–orbit coupling. The plasma frequency is Drude's, unscreened. All electrons are taken to have one mean free path λ, which isn't calculated. Correlations that make electrons heavier are left out."], "structure": {"cell": {"a": 4.023, "c": 8.047}, "sites": [["Sc", "1a", 0, 0, 0], ["Pd", "1c", 0.5, 0.5, 0], ["Pd", "1d", 0.5, 0.5, 0.5], ["Pd", "4i", 0, 0.5, 0.2426], ["Pb", "1b", 0, 0, 0.5]], "relaxed_in": "r²SCAN", "starting_structure": "a calculated one from the Alexandria database"}, "values": {"plasma_frequency_eV": 3.85, "rms_fermi_velocity_1e5_m_per_s": 5.98, "resistivity_times_mean_free_path_1e-16_ohm_m2": 21.9, "lowest_plasma_frequency_eV": 3.79, "highest_plasma_frequency_eV": 3.96, "resistivity_times_mean_free_path_along_best_axis_1e-16_ohm_m2": 20.1, "resistivity_times_mean_free_path_along_worst_axis_1e-16_ohm_m2": 23.0}, "ground_state": {"method": "r²SCAN", "program": "dft", "energy_above_hull_meV_per_atom": 0, "magnetic_order": "none"}, "notes_on_the_results": {"notes": ["The plasma frequency is 3.79 eV in the ab plane and 3.96 along c, with a root mean square of 3.85. On their own k-mesh, these sums have 0.26 states per eV and atom at the Fermi level.", "The resistivity times λ is 23.0 × 10⁻¹⁶ Ω m² in the ab plane and 20.1 along c, with a harmonic mean of 21.9."]}, "run_times": {"this_property": ["r²SCAN single point with band energies, 2 runs (8 atoms, 384 k-points): 26 s (bands at 65 k-points) and 31 s (bands at 160 k-points) on 4 vCPUs (Intel Xeon).", "r²SCAN single point with band energies, 3 runs (8 atoms, 384 k-points): from 9 s (bands at 369 k-points) to 20 s (bands at 320 k-points) on 16 vCPUs (Intel Xeon), summing to 43 s.", "BoltzTraP2, band interpolation and Boltzmann transport, 3 runs (8 atoms, 7 bands): from 6 s (369 irreducible k-points) to 8 s (160 irreducible k-points) on 4 vCPUs (AMD EPYC), summing to 21 s.", "Together these used 17 vCPU-minutes."]}}